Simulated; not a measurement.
{"formula": "BaV2O6·H2O", "space_group": "P2_12_12_1", "property": "the band gap in LAK, TASK, mTASK or HLE17, semilocal stand-ins for a hybrid", "method": {"name": "a meta-GGA made for gaps, starting from the crystal as relaxed in r²SCAN", "program": "VASP 6.6.1", "settings": {"functional": "HLE17"}, "run_in": "HLE17", "in_general": "Each meta-GGA is self-consistent on the ground state's structure and magnetic order, without spin–orbit coupling. Against measured gaps, our mean signed errors for s–p semiconductors and for insulators over 4.5 eV were: TASK +0.1 and −0.5 eV, mTASK +0.4 and +0.5, LAK −0.2 and −2.4, HLE17 −0.3 and −1.7, and r²SCAN −0.6 and −2.5. All were low for oxides with empty d shells, and TASK averaged −0.7 in oxides and fluorides. VASP gives the levels, and our own scripts find the band edges. Any check in GPAW calls Libxc through a wrapper of our own for LAK and HLE17, and makes some of its PAW files afresh.", "caveats": ["HLE17's authors scaled its exchange and correlation empirically, partly to match semiconductors' measured band gaps, and this crystal may have been among those used."]}, "structure": {"cell": {"a": 7.39, "b": 8.996, "c": 9.797}, "sites": [["Ba", "4a", 0.237, 0.1051, 0.4737], ["V", "4a", 0.0308, 0.7708, 0.6769], ["V", "4a", 0.2215, 0.4971, 0.4918], ["O", "4a", 0.0075, 0.2373, 0.6607], ["O", "4a", 0.0558, 0.5956, 0.5911], ["O", "4a", 0.1023, 0.3818, 0.3954], ["O", "4a", 0.1051, 0.8598, 0.3353], ["O", "4a", 0.1419, 0.6041, 0.0848], ["O", "4a", 0.1573, 0.3734, 0.8896], ["O", "4a", 0.2139, 0.8733, 0.6705], ["H", "4a", 0.0156, 0.8719, 0.2628], ["H", "4a", 0.152, 0.7599, 0.3258]], "relaxed_in": "r²SCAN", "starting_structure": "one from the Crystallography Open Database (Avtamonova et al., Izvestiya Akademii Nauk SSSR, Neorganicheskie Materialy, 1988), to which we added H by geometry"}, "values": {"band_gap_in_HLE17_in_eV": 3.21, "excess_of_the_least_direct_gap_over_the_band_gap_in_HLE17_in_eV": 0.03}, "notes_on_the_results": {"notes": ["Band gap in HLE17, by VASP, on the structure that r²SCAN gave: 3.21 eV, indirect, from Γ to the zone-boundary point k = (0.5, 0.5, 0). The least direct gap is 3.24 eV, at Γ. Here k is in the reciprocal axes of the conventional cell.", "Band gap in r²SCAN itself, by our DFT code in the ground state: 3.53 eV, indirect, from Γ to the zone-boundary point k = (0.5, 0.5, 0)."]}, "run_times": {"this_calculation": ["VASP, HLE17 ground state and band-edge search (48 atoms, 3×3×3 k-mesh): 40 min on 16 vCPUs (AMD EPYC)."]}}